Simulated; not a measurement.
{"formula": "YbB6", "space_group": "Pm-3m", "property": "relaxed structure and ground state", "method": {"name": "vdW-DF3-opt2", "program": "VASP 6.6.1", "in_general": "The crystal is relaxed with density functional theory in VASP, a plane-wave PAW code, using vdW-DF3-opt2, a nonlocal van der Waals functional, with spin. DFT starts from a learned potential's guess (PET-MAD or PET-OMat) where that lies near the starting structure, and from the starting structure too where the guess goes far. A few collinear magnetic orders are tried wherever a moment survives, and the relaxation keeps the starting symmetry unless such an order lowers it. All this is at 0 K, for perfectly ordered crystals, without zero-point energy, spin–orbit coupling or a Hubbard U. VASP gives the energies, forces and stresses, and our own optimiser moves the atoms and the cell, with the stress corrected for the finite cutoff."}, "notes": ["Yb's 4f electrons are in the valence. Functionals often place such levels poorly, and we haven't tested vdW-DF3-opt2 on them."], "values": {"volume_Å3_per_atom": 9.86, "density_g_per_cm3": 5.72, "formation_energy_eV_per_atom": -0.406, "band_gap_eV": 0.0, "magnetic_order": "none"}, "structure": {"cell": {"a": 4.102}, "sites": [["Yb", "1a", 0, 0, 0], ["B", "6f", 0.1998, 0.5, 0.5]], "relaxed_in": "vdW-DF3-opt2", "starting_structure": "a calculated one from the Materials Project", "before_relaxation": {"space_group": "Pm-3m", "cell": {"a": 4.128}, "sites": [["Yb", "1a", 0, 0, 0], ["B", "6f", 0.2014, 0.5, 0.5]]}}, "notes_on_the_results": {"notes": ["Relaxed YbB₆: space group Pm-3m, 7 atoms in the primitive cell, 9.86 Å³ per atom, 5.72 g/cm³", "Neighbours: Yb has 24 B at 3.01 Å. B has 5 B (1 at 1.64 and 4 at 1.74 Å) and 4 Yb at 3.01 Å.", "Formation energy: −0.406 eV per atom, from fcc Yb (space group Fm-3m) and α-rhombohedral B (space group R-3m).", "Magnetism: no moments survive from a start with parallel spins.", "Band gap (vdW-DF3-opt2): none, as the valence and conduction bands overlap, by at least 0.04 eV. The density of states at the Fermi level, averaged over about 0.1 eV, is 0.25 per eV per atom."]}, "run_times": {"this_calculation": ["VASP, vdW-DF3-opt2 single point, 3 runs (7 atoms): from 25 s (54 k-points, spin-polarised, light settings) to 56 s (432 k-points) on 16 vCPUs (AMD EPYC), summing to 1.9 min.", "The learned potential PET-OMat, finite-difference Hessian to precondition DFT's relaxation (7 atoms): 13 s on 4 vCPUs (Intel Xeon).", "VASP, vdW-DF3-opt2 relaxation (7 atoms, 256 k-points, 3 steps): 49 s on 16 vCPUs (Intel Xeon).", "VASP, vdW-DF3-opt2 single point with band energies (7 atoms, 686 k-points, bands at 339 k-points): 86 s on 16 vCPUs (AMD EPYC).", "Together these used 68 vCPU-minutes."]}}